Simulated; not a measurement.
{"formula": "NiCu3Ga", "space_group": "Cmcm", "property": "electric field gradients and quadrupole couplings", "method": {"name": "r²SCAN", "program": "our DFT code", "known_error": "In our tests on 74 crystals, 83 quadrupole couplings of various elements lay typically 10% from the measured ones, and within 25% four times in five, though small ones can be far off."}, "notes": ["The gradients are for atoms at rest. Vzz is the tensor's principal value of largest size. A coupling is the size of eQVzz/h, for the isotope's tabulated quadrupole moment Q (Stone, IAEA, INDC(NDS)-0833, 2021). A site's number counts its element's sites in the structure's order.", "The gradient at Ni is less sure than the known error says. In our repeats of gradients over 0.3 × 10²¹ V/m² that passed our other checks, our DFT code's and VASP's sizes differed by over a quarter at 17 of 48 sites of Ni and 12 of 44 of Ir, against 4% of all others."], "caution": "Some of these results are doubtful; see the notes after them.", "structure": {"cell": {"a": 4.212, "b": 11.506, "c": 4.923}, "sites": [["Ni", "4c", 0, 0.1083, 0.25], ["Cu", "4c", 0, 0.5008, 0.25], ["Cu", "8f", 0, 0.3085, 0.5021], ["Ga", "4c", 0, 0.8873, 0.25]], "relaxed_in": "r²SCAN", "starting_structure": "a calculated one from the Alexandria database"}, "values": {"sites": {"Ni": {"Vzz_1e21_V_per_m2": -3.5, "asymmetry": 0.75, "isotope": "61Ni", "quadrupole_coupling_size_MHz": 13.7, "highest_NQR_line_MHz": 7.47}, "Cu1": {"Vzz_1e21_V_per_m2": -2.36, "asymmetry": 0.11, "Vzz_axis": "along b", "isotope": "63Cu", "quadrupole_coupling_size_MHz": 12.5, "highest_NQR_line_MHz": 6.29}, "Cu2": {"Vzz_1e21_V_per_m2": -2.19, "asymmetry": 0.43, "Vzz_axis": "towards a neighbouring Cu", "isotope": "63Cu", "quadrupole_coupling_size_MHz": 11.7, "highest_NQR_line_MHz": 6.01}, "Ga": {"Vzz_1e21_V_per_m2": -1.26, "asymmetry": 0.49, "isotope": "69Ga", "quadrupole_coupling_size_MHz": 5.23, "highest_NQR_line_MHz": 2.72}}}, "ground_state": {"method": "r²SCAN", "program": "our DFT code", "energy_above_hull_meV_per_atom": 107, "magnetic_order": "none"}, "notes_on_the_results": {"notes": ["By Löwdin's projections, Cu1's d orbitals hold 9.76 electrons, and dxy + dx²−y² − (dxz + dyz)/2 − dz² is 0.00, with z along the axis of Vzz; Cu2's d orbitals hold 9.75 electrons, and dxy + dx²−y² − (dxz + dyz)/2 − dz² is −0.02, with z along the axis of Vzz. These counts move charge from anions to cations, so they compare only between sites with like neighbours, and to about 0.03 electron. A positive imbalance makes Vzz more positive, but uneven p orbitals, which aren't counted, often outweigh it.", "At Ni and Ga, a coarser mesh of k-points may change the gradient by up to a quarter, or by 0.04 × 10²¹ V/m² where it is small."]}, "run_times": {"this_property": ["Our DFT code, r²SCAN single point with electric field gradients, 2 runs (10 atoms): 36 s (1,600 k-points) and 67 s (3,234 k-points) on 16 vCPUs (Intel Xeon).", "Our DFT code, r²SCAN single point (10 atoms, 756 k-points): 96 s on 4 vCPUs (Intel Xeon).", "Together these used 34 vCPU-minutes."]}}